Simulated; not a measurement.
{"material": "amorphous Ta₅₁Si₄₉ oxide", "family": "optical oxide films and glasses", "design": {"base": "Ta", "second": "Si", "second_percent": 49, "third": null, "third_percent": 0, "fourth": null, "fourth_percent": 0}, "nominal_atomic_percent": {"O": 69.28, "Si": 15.05, "Ta": 15.67}, "method": "One cell of this glass, which learned potentials quenched from the melt and DFT then relaxed. One cell's values scatter about the glass's. Springs kept the hot anions from pairing. So fast a quench leaves more disorder than a real glass has, and the composition may really crystallise or unmix. VASP then calculated the cells in r²SCAN+rVV10 at one k-point, without spin. A cell counts as relaxed if no force is over 0.15 eV/Å. A learned potential proposes how the ions follow a strain or a field, and directions in which it slides are pinned. That can leave one cell's modulus a fifth too high. The moduli are Voigt's averages, an upper bound. Neighbours are counted within 1.32 times the cation's usual distance to its three nearest anions, and their means are over the cations. The mean bond length averages each kind of bond's median. The formation energy is from the elements' crystals and molecules, whose runs had their own cutoff and k-meshes, with no correction. The electrons' responses are plain r²SCAN's. The spectrum is of independent electrons on a finer mesh, with the empty bands raised by HSE06's shift. Tauc's line is fitted where α is 30,000 to 200,000 per cm, and no gap is given where it ends well below the cells' lowest transitions. The index is at 633 nm, from ε∞ in a finite field, with that spectrum's dispersion.", "check_against_measurements": {"summary": "Against measurements on dense films and bulk glasses of oxides and oxynitrides, this method's mean error, and its root-mean-square error in a change, were: density 1% low and 5% (45 cases); Young's modulus 18% low and 21% (29 cases); index 1% high and 3% (34 cases); dielectric constant κ 3% low and 37% (76 cases); Tauc gap 13% low and 23% (31 cases, and 1 with no value). Over amorphous materials of all sorts, they were 1% high and 2% for 50 bond lengths, and 1% high and 13% for 53 coordination numbers. No formation energy or thermal conductivity was compared.", "properties": {"density": {"bar": "met", "least_change_taken_as_resolved": "12%"}, "Young's modulus": {"bar": "missed, with an error in a change of 21% (23% among films), against a bar of 11% and 64% for predicting no change", "least_change_taken_as_resolved": "26%"}, "refractive index": {"bar": "missed, with an error in a change of 4.1% among films, against a bar of 3.5% and 19% for predicting no change", "least_change_taken_as_resolved": "7%"}, "dielectric constant κ": {"bar": "missed, with an error in a change of 37% (45% among films), against a bar of 15% and 90% for predicting no change", "least_change_taken_as_resolved": "57%"}, "Tauc gap": {"bar": "missed, with an error in a change of 23%, against a bar of 9% and 39% for predicting no change", "least_change_taken_as_resolved": "26%"}, "mean bond length": {"bar": "missed, with an error in a change of 2.7% among films, against a bar of 2% and 22% for predicting no change", "least_change_taken_as_resolved": "4%"}, "mean coordination number": {"bar": "missed, with an error in a change of 13% (15% among films), against a bar of 10% and 69% for predicting no change", "least_change_taken_as_resolved": "17%"}}}, "atoms_in_the_cell": {"O": 72, "Si": 16, "Ta": 16}, "density_g_per_cm3": 5.029, "youngs_modulus_gpa": 70.348, "mean_coordination": 4.656, "mean_bond_length_angstrom": 1.803, "formation_energy_ev_per_atom": -2.985, "bulk_modulus_gpa": 44.41, "shear_modulus_gpa": 28.458, "failures": [], "structure_from_the_learned_potential": {"cubic_cell_side_angstrom": 11.43, "positions_angstrom": {"O": [[1.422, 3.92, 8.992], [4.75, 0.515, 4.205], [5.753, 3.215, 11.332], [4.807, 7.874, 8.935], [9.134, 6.765, 6.854], [8.368, 1.557, 6.846], [11.363, 5.476, 11.15], [7.082, 9.282, 8.401], [8.07, 2.256, 1.847], [11.394, 8.201, 0.439], [10.353, 10.615, 0.092], [5.207, 11.409, 8.465], [1.991, 5.954, 5.274], [6.524, 2.866, 8.603], [3.159, 5.927, 9.563], [3.853, 3.415, 9.619], [6.801, 11.072, 6.348], [11.155, 2.595, 7.306], [2.957, 9.068, 0.458], [5.291, 1.952, 2.143], [8.343, 4.045, 11.07], [11.103, 1.188, 5.119], [5.965, 8.105, 6.441], [6.871, 8.385, 1.797], [2.078, 6.642, 0.758], [6.41, 5.185, 1.368], [4.51, 5.03, 5.059], [3.186, 3.414, 0.821], [11.067, 7.861, 4.44], [4.035, 7.437, 2.43], [4.003, 1.224, 10.975], [4.876, 7.091, 0.043], [6.451, 3.901, 3.672], [5.198, 10.309, 10.942], [3.694, 7.001, 6.732], [1.69, 8.409, 2.624], [1.217, 4.282, 2.493], [7.447, 0.555, 9.276], [10.886, 5.136, 4.316], [9.204, 4.157, 6.303], [6.186, 6.482, 3.644], [10.05, 1.903, 10.859], [6.31, 10.907, 2.36], [3.897, 9.569, 7.18], [0.205, 10.528, 3.221], [2.913, 10.514, 9.487], [2.938, 0.539, 7.256], [0.044, 7.749, 6.99], [6.986, 5.376, 5.921], [5.156, 1.866, 6.483], [1.752, 1.713, 2.409], [7.936, 5.102, 8.419], [7.989, 9.735, 11.051], [0.624, 2.854, 0.362], [5.696, 5.527, 9.697], [8.835, 7.135, 0.025], [3.766, 11.221, 1.819], [9.945, 8.287, 9.144], [3.225, 4.519, 7.264], [10.597, 1.327, 2.214], [9.127, 2.486, 4.17], [1.488, 0.184, 0.091], [8.674, 0.022, 3.236], [7.631, 9.133, 4.499], [9.466, 9.028, 2.117], [2.285, 2.269, 4.907], [0.118, 5.136, 7.087], [9.268, 9.301, 6.816], [10.114, 4.192, 1.755], [2.314, 11.178, 4.766], [10.338, 4.076, 9.298], [11.257, 6.489, 2.163]], "Si": [[9.991, 8.042, 7.549], [0.471, 6.653, 0.629], [11.166, 4.934, 2.731], [4.563, 6.657, 9.969], [0.039, 3.92, 8.174], [5.003, 0.391, 2.619], [8.294, 5.357, 6.871], [4.154, 2.784, 11.075], [3.392, 5.587, 6.064], [2.775, 7.905, 1.533], [6.061, 5.203, 4.599], [2.917, 4.474, 8.861], [3.678, 10.856, 8.148], [9.118, 1.526, 2.886], [4.614, 8.142, 7.344], [1.748, 3.084, 1.522]], "Ta": [[3.543, 1.136, 5.548], [1.027, 0.746, 3.915], [11.281, 8.723, 2.827], [11.165, 0.755, 0.43], [10.277, 3.817, 11.205], [5.759, 6.93, 1.802], [7.395, 9.37, 6.462], [3.308, 10.869, 11.371], [6.974, 4.209, 9.774], [6.533, 3.316, 1.855], [7.795, 9.791, 2.799], [9.762, 2.37, 5.993], [6.536, 1.215, 7.592], [9.6, 8.636, 11.015], [0.221, 6.341, 5.65], [6.706, 10.391, 9.874]]}}, "structure_relaxed_by_dft": {"cubic_cell_side_angstrom": 11.408, "positions_angstrom": {"O": [[1.402, 3.918, 8.993], [4.73, 0.599, 4.197], [5.741, 3.214, 11.275], [4.778, 7.88, 8.888], [9.142, 6.774, 6.822], [8.342, 1.538, 6.842], [11.303, 5.458, 11.125], [7.093, 9.268, 8.404], [8.086, 2.197, 1.831], [11.369, 8.169, 0.458], [10.362, 10.584, 0.176], [5.198, 11.381, 8.468], [1.971, 5.911, 5.232], [6.534, 2.904, 8.555], [3.124, 5.932, 9.533], [3.838, 3.41, 9.578], [6.765, 11.049, 6.335], [11.157, 2.575, 7.294], [2.932, 9.035, 0.489], [5.302, 1.97, 2.09], [8.296, 4.0, 11.101], [11.067, 1.165, 5.104], [5.986, 8.07, 6.437], [6.848, 8.407, 1.772], [2.068, 6.592, 0.761], [6.404, 5.186, 1.319], [4.516, 5.017, 5.024], [3.188, 3.424, 0.806], [11.014, 7.834, 4.436], [4.033, 7.372, 2.436], [3.986, 1.215, 10.936], [4.84, 7.101, 0.025], [6.474, 3.895, 3.618], [5.201, 10.271, 10.955], [3.679, 7.001, 6.668], [1.686, 8.339, 2.645], [1.212, 4.268, 2.502], [7.42, 0.596, 9.288], [10.835, 5.097, 4.33], [9.183, 4.145, 6.343], [6.206, 6.477, 3.606], [10.036, 1.859, 10.87], [6.315, 10.927, 2.394], [3.909, 9.577, 7.112], [0.221, 10.49, 3.175], [2.93, 10.429, 9.469], [2.909, 0.556, 7.272], [0.072, 7.743, 6.988], [6.991, 5.369, 5.884], [5.123, 1.869, 6.499], [1.765, 1.702, 2.377], [7.923, 5.175, 8.422], [7.996, 9.766, 11.051], [0.625, 2.863, 0.356], [5.652, 5.524, 9.647], [8.772, 7.122, 0.044], [3.771, 11.206, 1.822], [9.934, 8.264, 9.153], [3.207, 4.521, 7.233], [10.62, 1.349, 2.274], [9.1, 2.509, 4.178], [1.507, 0.175, 0.065], [8.701, 0.005, 3.26], [7.641, 9.108, 4.489], [9.448, 8.985, 2.087], [2.239, 2.287, 4.894], [0.102, 5.136, 7.103], [9.277, 9.316, 6.822], [10.083, 4.162, 1.77], [2.299, 11.16, 4.765], [10.278, 4.035, 9.286], [11.227, 6.458, 2.169]], "Si": [[9.996, 8.049, 7.548], [0.462, 6.616, 0.63], [11.131, 4.908, 2.749], [4.532, 6.665, 9.926], [0.021, 3.905, 8.17], [5.0, 0.431, 2.619], [8.279, 5.372, 6.861], [4.146, 2.778, 11.033], [3.384, 5.574, 6.019], [2.773, 7.849, 1.545], [6.07, 5.19, 4.557], [2.896, 4.473, 8.831], [3.668, 10.829, 8.126], [9.116, 1.519, 2.914], [4.604, 8.135, 7.289], [1.758, 3.09, 1.515]], "Ta": [[3.495, 1.15, 5.548], [1.004, 0.743, 3.887], [11.256, 8.674, 2.811], [11.184, 0.752, 0.478], [10.242, 3.783, 11.197], [5.762, 6.926, 1.771], [7.399, 9.354, 6.452], [3.32, 10.826, 11.352], [6.96, 4.231, 9.75], [6.573, 3.312, 1.793], [7.786, 9.779, 2.79], [9.74, 2.361, 5.999], [6.515, 1.215, 7.583], [9.569, 8.62, 11.029], [0.207, 6.325, 5.65], [6.697, 10.39, 9.859]]}}, "run_times": ["melt and quench on the learned potential PET-MAD-S 1.6 (with VASP's single points, to correct its pressure), 6 runs (101 to 104 atoms): 6,250 to 10,245 s each on 4 vCPUs (AMD EPYC).", "r²SCAN+rVV10 relaxation in VASP, 6 runs (101 to 104 atoms): 522 to 1,162 s each on 16 vCPUs (AMD EPYC).", "r²SCAN response to a field in VASP, 4 runs (101 to 104 atoms): 2,882 to 4,183 s each on 16 vCPUs (AMD EPYC).", "r²SCAN response to a field in VASP (again, by damped steps, as the Born charges had missed their sum rule), 3 runs (101 to 104 atoms): 2,751 to 4,521 s each on 16 vCPUs (AMD EPYC).", "r²SCAN+rVV10 force constants in VASP, 4 runs (101 to 104 atoms): 542 to 1,145 s each on 16 vCPUs (AMD EPYC, Intel Xeon).", "r²SCAN+rVV10 elastic constants in VASP, 6 runs (101 to 104 atoms): 835 to 1,501 s each on 16 vCPUs (AMD EPYC, Intel Xeon).", "HSE06 levels in VASP, 4 runs (101 to 104 atoms): 215 to 301 s each on 16 vCPUs (AMD EPYC, Intel Xeon).", "r²SCAN optical spectrum in VASP, 4 runs (101 to 104 atoms): 493 to 1,148 s each on 16 vCPUs (AMD EPYC, Intel Xeon)."]}